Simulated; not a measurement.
{"material": "amorphous La₀.₆Ta₀.₄O₁.₉ on 4H-SiC", "family": "amorphous insulators on GaN and silicon carbide", "design": {"channel": "4H-SiC", "host": "La", "guest": "Ta", "share": 0.4, "nitrogen": 0}, "what": "one cell of amorphous La₀.₆Ta₀.₄O₁.₉", "formula": "La19Ta13O61", "method": "Quenched from the melt with the learned potential PET-MAD, which also gave the vibrations, and relaxed with its cell in r²SCAN (our DFT code). The gap with vibrations is from one snapshot, so its difference from the gap at rest is noisy. A gap is at Γ. It passes over one filled level for every 20 anions, and up to as many empty ones that are spread over fewer than ten atoms. The optical permittivity is from r²SCAN in VASP.", "check_against_measurements": {"summary": "Barriers for holes were compared with 18 photoemission values from three groups, mostly of simple oxides on GaN. A change of insulator within one group's values was 0.63 eV off, against 1.03 eV for predicting no change, but among the metal oxides alone it was hardly better than predicting no change. Barriers for electrons failed the same check (1.6 eV off, no better than no change), and oxynitrides, the interface's own dipole and the other properties are unchecked.", "properties": {"barrier for holes": {"bar": "missed, with an error in a change of 0.63 eV, where 0.5 was allowed and predicting no change gives 1.03", "least_change_taken_as_resolved": "0.65 eV"}}, "failed": {"barrier for electrons": "an error in a change of 1.63 eV, against a bar of 0.50 and 1.60 for predicting no change"}}, "known_limit": "Against 12 measured cases on GaN and SiC, ten of this method's conduction edges were within about 0.8 eV, as often high as low. MgO's was about 3 eV too low, and that of an oxide of Al and Ti 1.5 eV too high. So a change in the barrier for electrons between insulators was no better than predicting none.", "caveats": ["By our own rule, a cell is partly crystallised if its cations' strongest Bragg peak is over half a perfect crystal's. Glassy ones have 0.15 to 0.4 of it, and some lie between.", "The hybrid's gaps of these glasses can miss those of real films by about 2 eV either way. Silica's is 9.9 eV against a measured 8.9 (Afanas'ev and Stesmans, 2000), and MgO's barriers on GaN are 2.3 eV for holes and 0.1 for electrons, against a measured 1.2 and 2.8 (Supardan and colleagues, 2019)."], "quench_ps": 13.8, "partly_crystallised": false, "density_g_cm3": 6.425, "optical_permittivity_zz": 3.686, "gap_ev": {"r2scan": 4.307, "hse06": 5.389, "dielectric_dependent_pbe0": 6.346, "dielectric_dependent_pbe0_with_vibrations": 6.193}, "cations": {"La": {"anions_around": 7.105, "median_bond_angstrom": 2.517}, "Ta": {"anions_around": 5.231, "median_bond_angstrom": 1.912}}, "largest_force_left_ev_angstrom": 0.031, "structure_from_learned_potential": {"lattice_angstrom": [[11.565, 0.0, 0.0], [0.0, 11.565, 0.0], [0.0, 0.0, 11.565]], "sites_fractional": [["O", 0.1409, 0.9708, 0.8242], ["O", 0.4458, 0.4309, 0.8654], ["O", 0.6105, 0.9908, 0.8177], ["Ta", 0.6382, 0.4387, 0.4244], ["La", 0.4428, 0.634, 0.3019], ["La", 0.5875, 0.9912, 0.6287], ["O", 0.29, 0.5234, 0.4915], ["O", 0.9655, 0.6112, 0.867], ["La", 0.418, 0.9633, 0.9033], ["O", 0.8863, 0.9642, 0.4242], ["O", 0.9212, 0.4005, 0.7183], ["Ta", 0.2653, 0.5239, 0.6577], ["La", 0.7278, 0.6877, 0.5772], ["La", 0.0526, 0.4257, 0.8816], ["O", 0.7078, 0.5939, 0.7507], ["O", 0.7622, 0.8826, 0.6038], ["O", 0.314, 0.3712, 0.6789], ["La", 0.2441, 0.1938, 0.124], ["O", 0.0096, 0.0758, 0.5789], ["Ta", 0.5833, 0.7628, 0.0848], ["La", 0.5858, 0.4453, 0.7204], ["O", 0.1804, 0.9945, 0.2497], ["O", 0.5011, 0.4286, 0.3208], ["O", 0.874, 0.1713, 0.3126], ["O", 0.5475, 0.786, 0.6084], ["O", 0.7448, 0.7766, 0.0215], ["O", 0.1371, 0.6854, 0.0517], ["La", 0.1037, 0.6806, 0.4722], ["O", 0.0848, 0.1101, 0.028], ["O", 0.4585, 0.1115, 0.4959], ["O", 0.2893, 0.7959, 0.905], ["O", 0.9644, 0.3465, 0.4693], ["O", 0.9643, 0.9231, 0.9637], ["O", 0.094, 0.5165, 0.61], ["Ta", 0.0193, 0.0651, 0.8896], ["Ta", 0.9347, 0.4649, 0.5691], ["La", 0.7485, 0.9734, 0.9579], ["La", 0.5716, 0.307, 0.1626], ["O", 0.3029, 0.019, 0.0451], ["O", 0.2175, 0.19, 0.4959], ["O", 0.7041, 0.2901, 0.792], ["Ta", 0.3862, 0.767, 0.6132], ["O", 0.2245, 0.3146, 0.9403], ["La", 0.1002, 0.7461, 0.8115], ["Ta", 0.757, 0.2882, 0.9483], ["O", 0.6962, 0.1804, 0.0518], ["O", 0.1087, 0.2619, 0.259], ["O", 0.6316, 0.9721, 0.4013], ["O", 0.5667, 0.9236, 0.0502], ["O", 0.2238, 0.71, 0.6401], ["O", 0.6392, 0.1591, 0.2991], ["Ta", 0.916, 0.9377, 0.6012], ["La", 0.8774, 0.207, 0.6887], ["O", 0.3753, 0.1528, 0.787], ["O", 0.7487, 0.1305, 0.5406], ["O", 0.4185, 0.7378, 0.1218], ["O", 0.4128, 0.6099, 0.6872], ["O", 0.0657, 0.1898, 0.7803], ["O", 0.4119, 0.9443, 0.3011], ["O", 0.0584, 0.5555, 0.3057], ["O", 0.561, 0.6556, 0.9618], ["La", 0.3622, 0.6187, 0.9609], ["O", 0.3028, 0.5306, 0.1722], ["O", 0.7598, 0.4542, 0.5488], ["La", 0.9459, 0.3686, 0.2475], ["O", 0.6577, 0.4082, 0.002], ["O", 0.2021, 0.7513, 0.2796], ["O", 0.894, 0.9983, 0.7525], ["O", 0.9148, 0.6165, 0.5052], ["O", 0.0786, 0.454, 0.0957], ["O", 0.3605, 0.7726, 0.4517], ["Ta", 0.262, 0.8882, 0.3436], ["O", 0.5486, 0.3538, 0.5346], ["La", 0.2149, 0.0847, 0.6622], ["O", 0.734, 0.394, 0.3002], ["Ta", 0.1482, 0.5757, 0.1699], ["O", 0.2085, 0.555, 0.8166], ["O", 0.6004, 0.5936, 0.4485], ["O", 0.4317, 0.2382, 0.0146], ["O", 0.6168, 0.6912, 0.2251], ["Ta", 0.7673, 0.0776, 0.3918], ["La", 0.7789, 0.5978, 0.9376], ["Ta", 0.5005, 0.0742, 0.3489], ["La", 0.0658, 0.1147, 0.3852], ["O", 0.4127, 0.1944, 0.273], ["La", 0.3545, 0.3211, 0.4572], ["O", 0.3711, 0.9147, 0.6772], ["O", 0.0049, 0.8084, 0.623], ["O", 0.8685, 0.1576, 0.9004], ["O", 0.8823, 0.3845, 0.9926], ["La", 0.158, 0.8932, 0.0611], ["O", 0.1804, 0.924, 0.4738], ["Ta", 0.3675, 0.2898, 0.8774]]}, "structure_after_r2scan": {"lattice_angstrom": [[11.59, 0.265, -0.022], [0.265, 11.391, -0.055], [-0.022, -0.055, 11.689]], "sites_fractional": [["O", 0.1395, 0.9713, 0.8177], ["O", 0.4525, 0.4284, 0.8679], ["O", 0.6104, 0.9868, 0.821], ["Ta", 0.6392, 0.4353, 0.4214], ["La", 0.4421, 0.6359, 0.2987], ["La", 0.5851, 0.9915, 0.6319], ["O", 0.2877, 0.5236, 0.4929], ["O", 0.961, 0.6158, 0.8631], ["La", 0.4167, 0.9604, 0.9036], ["O", 0.8895, 0.9586, 0.4272], ["O", 0.9206, 0.4028, 0.7113], ["Ta", 0.2655, 0.5259, 0.6594], ["La", 0.728, 0.6866, 0.5675], ["La", 0.0521, 0.4255, 0.8759], ["O", 0.7008, 0.5966, 0.7398], ["O", 0.7646, 0.8816, 0.607], ["O", 0.3318, 0.3734, 0.6786], ["La", 0.2424, 0.1975, 0.1219], ["O", 0.004, 0.0804, 0.5829], ["Ta", 0.5823, 0.7647, 0.0862], ["La", 0.5754, 0.451, 0.7107], ["O", 0.1835, 0.0024, 0.2527], ["O", 0.5, 0.428, 0.3212], ["O", 0.8714, 0.17, 0.3169], ["O", 0.546, 0.7885, 0.6047], ["O", 0.7436, 0.7738, 0.024], ["O", 0.1366, 0.6829, 0.0511], ["La", 0.1091, 0.6785, 0.4699], ["O", 0.0839, 0.1122, 0.0278], ["O", 0.4586, 0.1097, 0.4947], ["O", 0.2863, 0.7962, 0.9091], ["O", 0.974, 0.3448, 0.4595], ["O", 0.9724, 0.9187, 0.9631], ["O", 0.0977, 0.5103, 0.6112], ["Ta", 0.0184, 0.0653, 0.8916], ["Ta", 0.9407, 0.4622, 0.5631], ["La", 0.747, 0.9741, 0.961], ["La", 0.5681, 0.2997, 0.1658], ["O", 0.302, 0.0185, 0.0451], ["O", 0.2155, 0.1974, 0.5023], ["O", 0.6973, 0.3002, 0.8006], ["Ta", 0.3859, 0.7671, 0.6142], ["O", 0.2292, 0.3166, 0.9339], ["La", 0.0951, 0.7515, 0.8143], ["Ta", 0.7526, 0.2929, 0.9539], ["O", 0.6993, 0.1775, 0.0533], ["O", 0.106, 0.2628, 0.2574], ["O", 0.6373, 0.9671, 0.4047], ["O", 0.5652, 0.9285, 0.0577], ["O", 0.2246, 0.7101, 0.6407], ["O", 0.6368, 0.153, 0.3007], ["Ta", 0.9159, 0.9385, 0.6014], ["La", 0.8688, 0.2095, 0.6961], ["O", 0.3785, 0.1475, 0.7868], ["O", 0.7496, 0.131, 0.543], ["O", 0.4178, 0.7395, 0.1215], ["O", 0.415, 0.6095, 0.6877], ["O", 0.0588, 0.1952, 0.7871], ["O", 0.4154, 0.9337, 0.3079], ["O", 0.0601, 0.5589, 0.2993], ["O", 0.5581, 0.6644, 0.9569], ["La", 0.3626, 0.617, 0.9628], ["O", 0.3062, 0.5234, 0.1669], ["O", 0.7657, 0.454, 0.5383], ["La", 0.9439, 0.3733, 0.2466], ["O", 0.6546, 0.4111, 0.0203], ["O", 0.2042, 0.7546, 0.2803], ["O", 0.8948, 0.9976, 0.7537], ["O", 0.9199, 0.6164, 0.502], ["O", 0.0803, 0.4477, 0.0912], ["O", 0.3563, 0.7682, 0.4551], ["Ta", 0.262, 0.8912, 0.347], ["O", 0.5553, 0.3492, 0.5306], ["La", 0.2107, 0.088, 0.6649], ["O", 0.7332, 0.3909, 0.2956], ["Ta", 0.1494, 0.5693, 0.1647], ["O", 0.209, 0.5552, 0.8162], ["O", 0.5953, 0.5933, 0.4471], ["O", 0.4341, 0.2325, 0.0139], ["O", 0.6167, 0.6933, 0.2254], ["Ta", 0.7684, 0.0763, 0.3949], ["La", 0.7732, 0.5981, 0.924], ["Ta", 0.5015, 0.0662, 0.3498], ["La", 0.0648, 0.1233, 0.3927], ["O", 0.4095, 0.1899, 0.2747], ["La", 0.3571, 0.3185, 0.4583], ["O", 0.3674, 0.9162, 0.6811], ["O", 0.009, 0.8067, 0.6218], ["O", 0.864, 0.1557, 0.903], ["O", 0.8789, 0.3899, 0.9814], ["La", 0.1625, 0.892, 0.0693], ["O", 0.1798, 0.9322, 0.4761], ["Ta", 0.3743, 0.2877, 0.8766]]}, "run_times": ["r²SCAN and HSE06 on the channel's crystal in our DFT code (8 atoms): 8 s on 16 vCPUs (Intel Xeon).", "melt, quench and vibrations of the glass with PET-MAD, 6 runs (93 atoms): 707 to 1,874 s each on 4 vCPUs (AMD EPYC, Intel Xeon).", "r²SCAN relaxation of the glass in our DFT code, 6 runs (93 atoms): 169 to 746 s each on 16 vCPUs (AMD EPYC, Intel Xeon).", "levels of the glass in our DFT code, once with HSE06 and twice with dielectric-dependent PBE0, 6 runs (93 atoms): 213 to 417 s each on 16 vCPUs (AMD EPYC, Intel Xeon).", "melt and quench of the insulator on the channel with PET-MAD, 10 runs (267 atoms): 1,206 to 1,917 s each on 16 vCPUs (AMD EPYC).", "r²SCAN relaxation of the stack in our DFT code, 10 runs (363 atoms): 194 to 410 s each on 16 vCPUs (AMD EPYC, Intel Xeon)."]}